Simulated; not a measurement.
{"formula": "CaLaGa3O7", "space_group": "Cmm2", "property": "second-order optical susceptibility", "method": {"name": "r²SCAN perturbation theory to third order, for the electrons at low frequency with the ions held", "program": "The DFT code, with our own scripts for the figures over directions", "known_error": "In our tests on 17 crystals with gaps over 1.5 eV in r²SCAN, a main entry was typically 15% from the one measured with infrared light and at worst 3 times it, in NaNO₂, and small entries were far rougher."}, "notes": ["The response has local fields but no excitons, and keeps r²SCAN's own gap, which is about 4.0 eV on its k-mesh, though a mesh can miss the band edges.", "d is half of χ⁽²⁾, in Voigt's notation with x, y and z along a, b and c. Symmetry, and Kleinman's at low frequency, gives the entries that aren't listed, and all change sign in the inverted crystal.", "A powder's d is Kurtz and Perry's root mean square over orientations, which ignores phase matching. The largest d is a size, without its sign.", "Miller's ratio is the powder's d over the cube of the mean linear susceptibility.", "A direction in square brackets is a lattice vector's.", "The remaining notes are on the crystal's structure and ground state.", "The gap in r²SCAN is typically 20 to 30% too narrow, by our tests."], "caution": "Some of these results are doubtful; see the notes after them.", "structure": {"cell": {"a": 11.117, "b": 11.372, "c": 5.267}, "sites": [["Ca", "4d", 0.1589, 0, 0], ["La", "4e", 0, 0.3357, 0.0256], ["Ga", "4c", 0.25, 0.25, 0.5288], ["Ga", "4d", 0.3514, 0, 0.5524], ["Ga", "4e", 0, 0.14, 0.4822], ["O", "2a", 0, 0, 0.3125], ["O", "2b", 0, 0.5, 0.7105], ["O", "4d", 0.3608, 0, 0.2108], ["O", "4e", 0, 0.1399, 0.8239], ["O", "8f", 0.124, 0.2179, 0.3166], ["O", "8f", 0.2139, 0.3756, 0.733]], "relaxed_in": "r²SCAN", "starting_structure": "a calculated one from the Materials Project"}, "values": {"powder_d_pm_per_V": 0.2, "largest_d_with_pump_and_harmonic_polarised_alike_pm_per_V": 0.33, "light_polarised_for_that_d": "along [102]", "d_pm_per_V": {"d31": 0.25, "d33": 0.19, "d32": -0.13}, "refractive_indices_for_light_polarised": {"along a": 1.829, "along b": 1.877, "along c": 1.869}, "miller_ratio_pm_per_V": 0.013}, "ground_state": {"method": "r²SCAN", "program": "dft", "energy_above_hull_meV_per_atom": 2, "magnetic_order": "none"}, "notes_on_the_results": {"notes": ["A vibration at Γ is imaginary, at 26i cm⁻¹, so in r²SCAN the crystal would distort, unless zero-point motion or heat holds it. The values are for the structure as it stands."]}, "run_times": {"this_property": ["r²SCAN DFPT Raman tensors and χ⁽²⁾ with their ground state (24 atoms, 12 k-points, 45-point k-mesh for the density and further k-points of its own for the field's response): 3.9 min on 16 vCPUs (Intel Xeon)."]}}